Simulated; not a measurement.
{"property": "capture of carriers at a defect's level", "host": "4H-SiC", "formula": "SiC", "space_group": "P6_3mc", "defect": "B on a site of C next to Be on a site of Si", "symbol": "B_C–Be_Si", "level": "(-1/-2)", "lies_on": "the hexagonal site of Si and the quasi-cubic site of C", "series": ["Capture at the levels of B_C–Be_Si in 4H-SiC", "Capture at the (-1/-2) level of B_C in 4H-SiC, alone and with a neighbouring defect", "Capture at the (-1/-2) level of Be_Si in 4H-SiC, alone and with a neighbouring defect"], "method": "Every value is calculated by DFT, and not measured, in our plane-wave PAW DFT code. Each is under its method's name: the screened hybrid HSE06; DD-r²SCAN, which is r²SCAN with a share of 1/ε∞ = 0.151 of unscreened exact exchange; the middle-range hybrid HISS; or plain r²SCAN, whose gap is too narrow. The cell has 160 sites, on r²SCAN's lattice, with a shifted 2×2×2 k-mesh and smooth cutoffs centred on 390 eV (HSE06, DD-r²SCAN, HISS and r²SCAN). Each charge's start came from a search of many sites, shapes and spins in r²SCAN and HSE06, on an earlier build. HSE06 relaxed those starts. To find two states that a downhill path joins, one charge's structure is then given the other charge and relaxed. Each method relaxed both states at those spins, and followed each along the line through the minima, with closed shells kept unpolarised. Lower electronic states were searched for at both minima's structures, and not at the other points. The points take a looser SCF tolerance than the default, which moved a test's energy by under 0.2 meV. Where the carrier leaves its orbital on the defect, the difference of the two curves is extended as a straight line. Levels have Kumagai and Oba's correction (Phys. Rev. B 89, 195205), and count from that method's own band edges. The ions beyond the cell are added, as a second vibration that a point charge displaces, to the relaxation energies, Huang–Rhys factors, light, barriers and cross-sections. Cross-sections follow Alkauskas, Yan and Van de Walle (Phys. Rev. B 90, 075202), on each method's anharmonic curves. All take HSE06's electron–phonon coupling with the bands within 26 meV of the edge, uncorrected for the cell's charge, and a point charge's Sommerfeld factor at HSE06's harmonic mean mass. That analysis is by our own code. There is no spin–orbit coupling, dispersion term, vibrational entropy or narrowing of the gap by vibrations.", "lab_check": {"result": "This kind missed most of the marks that were set before it was compared with measurements. Only its levels passed. The figures are HSE06's, mostly for Si, Ge and GaN, and no gate oxide or silicon nitride was checked.", "levels": "Passed in HSE06 and DD-r²SCAN, and missed in the other two. 55 of 57 were found, and missed by 0.13 eV on average (10% of the gap), and by up to 0.67. DD-r²SCAN's missed by 0.13, HISS's by 0.18 and r²SCAN's by 0.28. Differences within a host missed by 0.14 eV, which is 90% of their mean size, though those over 0.2 eV had the right sign in 93% of pairs. The only three in oxides (Ga₂O₃ and ZnO) were all about 0.4 eV too shallow (34 to 71% of their depth). HSE06's gaps of GaN and AlN are 8% too narrow, and the other hybrids' 5 to 16% too wide. Oxides' gaps may be further off.", "relaxation_energies": "Missed. 20 were too large by 0.17 eV on average (53% of the measured mean), as an offset and not a factor, and the other hybrids' were larger still. In GaN about 0.07 eV of that comes from how the measured ones are defined. Changes within a host were good to 28%, and those over 0.1 eV had the right sign in 96% of pairs. Ten phonon energies were 37% too low, largely as they leave out the ions beyond the cell.", "light": "Missed. All 16 energies were too low, by 0.45 eV on average (17%; DD-r²SCAN's missed by 12% and HISS's by 11%) and by up to 1.3 in ZnO, though changes over 0.2 eV within a host all had the right sign. Ten widths in GaN were within 11% on average, but their order was unreliable.", "cross_sections": "Missed badly. 30 of 44 got a value. The 16 that release under three times their relaxation energy were off by a median factor of 10, and by up to 10⁵. The other 14 were off by a median factor of about 6,000, and by up to 10¹⁰ or more, nearly all too low, as were all 7 at attractive centres.", "barriers": "Missed. The cross-sections' own had a value for only 11, which missed by 0.02 eV on average, or as much as their size. Of the 16 classical barriers on the curves, 8 were under 0.1 eV, and the rest were 0.12 to 2.3 eV. So a high barrier or a small cross-section here doesn't show that the real capture is slow."}, "known_error": "A random sample, of 69 levels of 25 defects, was repeated in HSE06 in a cell about twice as large, at one k-point. In gaps over 2 eV the levels moved by 0.3% of the gap on average, the relaxation energies by 1.5% of their mean and the barriers by 5% of theirs. In narrower gaps those were 1.3%, 7% and 27%, the last mostly in a few cases. Cross-sections typically moved under twofold, but at worst by over 10⁵ (in Ge). By the later, fuller set of those repeats, about one in nine distances between the minima, and one in seven Huang–Rhys factors, moved by 10% or more. Searching 26 crossings in all coordinates changed their barriers by about 20% of their mean, and lowered 5 by over 0.1 eV. In a small cell, VASP's HSE06 repeated 172 sums of the two relaxation energies to 0.3% of their mean in the wider gaps, and to 0.5% in the narrower. In one more it ended in another electronic state, and was 55% higher. A barrier that rests on an extended curve is rough. Searching 61 defects again, with three times the random moves, found a lower state at 7 of their 183 stable charges (4%).", "definitions": "Q is the mass-weighted distance along the straight line from the higher charge's minimum (x = 0) to the lower's (x = 1). A charge's relaxation energy is its energy at the other's structure above its own minimum. Its phonon energy is from the cell's curvature along Q about that minimum, and its Huang–Rhys factor counts the phonons in its relaxation. A barrier on the curves is the least classical energy at which the two states meet, with the carrier at its band's edge. Tunnelling or a crossing off the line can make a real activation energy far lower, and a repulsive centre's field adds to it. Marcus's is (released − λ)²/4λ, for the mean relaxation energy λ, where the two are within twofold. A capture is inverted if it releases more than the final charge's relaxation energy. Light's energies are vertical ones, between the level and that band's edge. They're given where they lie in the gap and both charges keep the carrier on the defect, and don't show that it glows. A width is at half height, for a Gaussian. It takes one vibration along the line for all those in the cell, and so is narrower than they would give wherever soft and stiff ones both take part. A cross-section is for direct capture by many phonons alone, into one final structure, and is the coefficient over √(3kT/m), with the density-of-states mass. It leaves out capture through excited or hydrogen-like states, other vibrations, Auger capture and light, so a real one can be far larger. The carrier is taken to be in its band, though many oxides trap holes by themselves. A host's atom between the sites, with an empty site beside it, has sometimes just swung aside by about 1 Å, with its bonds whole. A small v is a vacancy.", "band_gap_eV": {"HSE06": 3.14, "DD-r²SCAN": 3.5, "HISS": 3.68, "r²SCAN": 2.61}, "level_above_valence_band_eV": {"HSE06": 2.07, "DD-r²SCAN": 2.11, "HISS": 2.4, "r²SCAN": 1.61}, "distance_between_the_minima_u½Å": {"HSE06": 1.08, "DD-r²SCAN": 1.1, "HISS": 1.14, "r²SCAN": 1.02}, "longest_move_of_an_atom_Å": {"HSE06": 0.19, "DD-r²SCAN": 0.19, "HISS": 0.2, "r²SCAN": 0.18}, "part_of_each_relaxation_energy_from_ions_beyond_the_cell_eV": 0.09, "states": [{"charge": -1, "net_spin_μB": 0, "structure_in_HSE06": "One Be lies 0.40 Å from a 4-fold site of Si, with 3 C at 1.79 to 1.80 Å. Those two atoms are 2.50 Å apart.", "relaxation_energy_eV": {"HSE06": 0.59, "DD-r²SCAN": 0.6, "HISS": 0.7, "r²SCAN": 0.51}, "phonon_energy_meV": {"HSE06": 60, "DD-r²SCAN": 60, "HISS": 62, "r²SCAN": 58}, "Huang_Rhys_factor": {"HSE06": 9.1, "DD-r²SCAN": 9.3, "HISS": 11.0, "r²SCAN": 7.9}}, {"charge": -2, "net_spin_μB": 1, "structure_in_HSE06": "One B lies on a 4-fold site of C, with 3 Si at 1.91 Å and 1 Be at 2.13 Å. One Be lies on a 4-fold site of Si, with 3 C at 1.84 to 1.85 Å and 1 B at 2.13 Å. Those two atoms are 2.13 Å apart.", "relaxation_energy_eV": {"HSE06": 0.61, "DD-r²SCAN": 0.64, "HISS": 0.69, "r²SCAN": 0.57}, "phonon_energy_meV": {"HSE06": 66, "DD-r²SCAN": 67, "HISS": 67, "r²SCAN": 66}, "Huang_Rhys_factor": {"HSE06": 8.6, "DD-r²SCAN": 9.0, "HISS": 9.7, "r²SCAN": 7.9}}], "electron_capture": {"reaction": "B_C–Be_Si(-1) + e⁻ → B_C–Be_Si(-2)", "centre": "repulsive", "energy_released_eV": {"HSE06": 1.07, "DD-r²SCAN": 1.39, "HISS": 1.28, "r²SCAN": 1.0}, "barrier_on_the_curves_eV": {"r²SCAN": 0.09}, "Marcus's_barrier_eV": {"HSE06": 0.09, "DD-r²SCAN": 0.24, "HISS": 0.12, "r²SCAN": 0.1}, "emitted_light_eV": {"HSE06": 0.46, "DD-r²SCAN": 0.75, "HISS": 0.59, "r²SCAN": 0.43}, "its_width_at_0_K_eV": {"DD-r²SCAN": 0.48}, "absorbed_light_that_frees_the_carrier_eV": {"HSE06": 1.66, "DD-r²SCAN": 1.99, "HISS": 1.98, "r²SCAN": 1.5}, "direct_multiphonon_cross_section_at_300_K_cm²": {"HSE06": 3.5e-18, "DD-r²SCAN": 3e-19, "HISS": 1.6e-18, "r²SCAN": 4e-18}, "its_range_among_the_hybrids_in_decades": 1.1, "in_HSE06": {"coupling_eV_per_u½Å": 0.028, "coupling_taken_at": "B_C–Be_Si(-2)", "Sommerfeld_factor_at_300_K": 0.014, "coefficient_at_300_K_cm³_per_s": 6.9e-11, "cross_section_cm²": {"150 K": 8.4e-19, "450 K": 7.7e-18}, "its_activation_energy_near_300_K_eV": 0.05}}, "hole_capture": {"reaction": "B_C–Be_Si(-2) + h⁺ → B_C–Be_Si(-1)", "centre": "attractive", "energy_released_eV": {"HSE06": 2.07, "DD-r²SCAN": 2.11, "HISS": 2.4, "r²SCAN": 1.61}, "barrier_rests_on_an_extended_curve_in": "HSE06, DD-r²SCAN and r²SCAN", "Marcus's_barrier_eV": {"HSE06": 0.91, "DD-r²SCAN": 0.9, "HISS": 1.05, "r²SCAN": 0.54}, "emitted_light_eV": {"HSE06": 1.48, "DD-r²SCAN": 1.51, "HISS": 1.7, "r²SCAN": 1.11}, "its_width_at_0_K_eV": {"HSE06": 0.46, "DD-r²SCAN": 0.46, "HISS": 0.51, "r²SCAN": 0.42}, "absorbed_light_that_frees_the_carrier_eV": {"HSE06": 2.68, "DD-r²SCAN": 2.75, "HISS": 3.09, "r²SCAN": 2.18}, "doubts_on_the_cross_section": "In HSE06 the capture releases over three times its relaxation energy, where one vibration gives far too little, and other routes usually take over. An attractive centre often captures much faster through its hydrogen-like states.", "direct_multiphonon_cross_section_at_300_K_cm²": {"HSE06": 1.2e-19, "DD-r²SCAN": 6e-20, "HISS": 2.7e-20, "r²SCAN": 1.3e-17}, "its_range_among_the_hybrids_in_decades": 0.6, "in_HSE06": {"coupling_eV_per_u½Å": 0.075, "coupling_taken_at": "B_C–Be_Si(-1)", "Sommerfeld_factor_at_300_K": 27.0, "coefficient_at_300_K_cm³_per_s": 1.1e-12, "cross_section_cm²": {"150 K": 1.5e-19, "450 K": 2.1e-19}, "its_activation_energy_near_300_K_eV": 0.02}}, "agreement_between_methods": {"the_level_lies": {"in the gap's upper half": "HSE06, DD-r²SCAN, HISS and r²SCAN"}, "the_lower_barrier_on_the_curves_is": {"the electron's": "HSE06, DD-r²SCAN, HISS and r²SCAN"}, "the_electron's_capture_is": {"inverted": "HSE06, DD-r²SCAN, HISS and r²SCAN"}, "the_hole's_capture_is": {"inverted": "HSE06, DD-r²SCAN, HISS and r²SCAN"}, "range_of_λ_among_the_hybrids_as_percent_of_its_mean": 15}, "atoms_in_HSE06": {"orbital_that_takes_the_carrier": "By Löwdin's projections at x = 0.5 and one k-point, which can make like atoms differ, it has 57% on B1 (mostly p) and 5% on Be1 (mostly p), and 3% on the half of the atoms that is furthest from the defect.", "bonds_and_near_distances_that_change_most_Å_from_-1_to_-2": ["B1–Be1 2.501 → 2.128", "C3–Be1 1.796 → 1.849", "C1–Be1 1.793 → 1.843", "C2–Be1 1.793 → 1.843", "Si5–C1 1.869 → 1.842", "Si4–C2 1.869 → 1.843"], "columns": "atom | place at x = 0, in Å from the defect's middle | move to x = 1, in Å | moments at x = 0 and 1, in μB | Bader charges likewise", "nearest_atoms": ["B1 | 0.00 -1.18 -0.42 | 0.00 0.17 0.07 | 0.00 0.38 | -2.00 -2.41", "Be1 | 0.00 1.18 0.42 | 0.00 -0.18 -0.06 | 0.00 0.12 | 1.65 1.63", "C1 | 1.54 1.68 -0.35 | 0.01 0.02 0.00 | 0.00 0.03 | -2.88 -2.88", "C2 | -1.54 1.68 -0.35 | -0.01 0.02 0.00 | 0.00 0.04 | -2.88 -2.88", "C3 | 0.00 0.80 2.18 | 0.00 0.01 0.02 | 0.00 0.03 | -2.88 -2.88", "Si1 | -1.63 -1.87 0.34 | 0.05 0.02 -0.03 | 0.00 0.05 | 2.73 2.69", "Si2 | 1.63 -1.87 0.34 | -0.06 0.02 -0.03 | 0.00 0.05 | 2.73 2.70", "Si3 | 0.00 -0.93 -2.33 | 0.00 -0.01 0.07 | 0.00 0.05 | 2.76 2.71", "Si4 | -1.54 3.44 0.27 | 0.00 -0.01 0.00 | 0.00 0.01 | 2.84 2.85", "Si5 | 1.54 3.44 0.27 | 0.00 -0.01 0.00 | 0.00 0.01 | 2.84 2.85"]}, "curves_in_HSE06": {"columns": "x | Q in u½Å | the cell's energy in eV above its own minimum, of B_C–Be_Si(-1) | of B_C–Be_Si(-2). Brackets mark a point that the curve leaves out, as one charge's electrons are changing their state there or before it, and a dash one that wasn't obtained.", "points": ["-2.28 | -2.46 | 2.598 | –", "-1.68 | -1.81 | 1.401 | (3.170)", "-1.10 | -1.19 | 0.602 | 2.071", "-0.53 | -0.57 | 0.140 | 1.158", "0.00 | 0.00 | 0.000 | 0.520", "0.25 | 0.27 | 0.031 | 0.302", "0.50 | 0.54 | 0.123 | 0.139", "0.75 | 0.81 | 0.277 | 0.036", "1.00 | 1.08 | 0.496 | 0.000", "1.50 | 1.61 | 1.142 | 0.166", "1.93 | 2.07 | 1.971 | 0.644", "2.31 | 2.49 | (3.002) | 1.455", "2.67 | 2.87 | (4.078) | 2.672"]}, "host_crystal": {"primitive_cell_Å": ["3.0779 0.0000 0.0000", "-1.5390 2.6655 0.0000", "0.0000 0.0000 10.0772"], "supercell_matrix": [[0, 4, 0], [2, -1, -1], [-5, -2, 0]], "nearest_image_Å": 12.3, "means_over_directions_in_r²SCAN": {"optical_permittivity": 6.64, "static_permittivity": 10.0, "mean_longitudinal_optical_phonon_meV": 121}, "masses_of_one_band_and_valley_in_HSE06": {"electron": {"density_of_states": 0.35, "harmonic_mean": 0.34}, "hole": {"density_of_states": 1.6, "harmonic_mean": 0.68}}}, "run_times": ["HSE06 relaxation and search for lower electronic states in our DFT code, 3 runs (160 atoms): 22 to 27 s each on one H100.", "HSE06 in our DFT code: both charges' relaxations, the points of both curves, and the searches for lower electronic states (160 atoms): 153 s on one H100.", "HSE06 relaxation of the perfect supercell, and band edges in the primitive cell, in our DFT code (160 atoms): 12 s on one H200.", "HSE06 electron–phonon couplings with the band edges in our DFT code (160 atoms): 100 s on one H100.", "DD-r²SCAN in our DFT code: both charges' relaxations, the points of both curves, and the searches for lower electronic states (160 atoms): 200 s on one H100.", "DD-r²SCAN relaxation of the perfect supercell, and band edges in the primitive cell, in our DFT code (160 atoms): 15 s on one H100.", "HISS in our DFT code: both charges' relaxations, the points of both curves, and the searches for lower electronic states (160 atoms): 206 s on one H100.", "HISS relaxation of the perfect supercell, and band edges in the primitive cell, in our DFT code (160 atoms): 33 s on one H200.", "r²SCAN in our DFT code: both charges' relaxations, the points of both curves, and the searches for lower electronic states (160 atoms): 846 s on 32 vCPUs (AMD EPYC 9755).", "r²SCAN relaxation of the perfect supercell, and band edges in the primitive cell, in our DFT code (160 atoms): 17 s on 32 vCPUs (AMD EPYC)."]}